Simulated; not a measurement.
{"subject": "Diffusion of one Ru adatom on Ru(0001) with In in a quarter of its top layer", "series": ["Adatoms on Ru(0001) with In in a quarter of its top layer, in which the adatom changes", "Ru adatoms on Ru(0001), with a solute in a quarter of its top layer, in which the solute changes"], "substrate": "The cell has In₄Ru₆₀ and one adatom, in 10.76 × 10.76 Å at 60°, and is 21.9 Å high. It was cut from the hcp crystal (a = 2.691 Å in PBEsol, and r²SCAN+rVV10's c/a of 1.577), with close-packed rows along x, and its lowest 32 atoms are held. The added element's arrangement is a chosen model, p(2×2), and wasn't compared with others, such as mixed, clustered or misfitted ones. The clean slab was relaxed in each semilocal method, also from one random shake, after which it distorted by up to 0.12 Å in RPBE (which lowers the cell by 0.02 eV). Each method keeps its own lowest structure, and the others' began from r²SCAN+rVV10's. No other reconstruction was tried, whatever the real face does.", "method": {"PBEsol": "Plane-wave PAW in the DFT code, with a cutoff of 420 eV (the middle of a smooth one), 3 × 3 k-points centred on Γ, Gaussian smearing of 0.15 eV extrapolated to zero, and a dipole correction. Spin is collinear, with a free moment. Each site and saddle is converged to 0.03 eV/Å on DFT's own forces, and each saddle's DFT curvature along its path is negative or nearly zero, unless a doubt says otherwise. Forces had an SCF tolerance of 1e-6 eV an atom, which is looser than the default. Each energy had the default, and the program's search for lower electronic states. In a magnetic slab that search keeps the order of the slab's moments.", "r²SCAN+rVV10": "Converged in the same way at its own lattice constant (+0.2%), with a cutoff of 450 eV. Its points began at PBEsol's, and it had no search of its own for other sites or paths.", "RPBE": "Converged in the same way at its own lattice constant (+1.6%), with a cutoff of 420 eV. Its points began at PBEsol's, and it had no search of its own for other sites or paths.", "search": "The learned potential PET-MAD-S v1.6.0 and then PET-OMAD-S v1.0.0, corrected to this case's 22 PBEsol points, proposed the structures. From 9 unlike places it found 2 sites and traced 1 path between sites, and 1 exchange with one surface atom, of which DFT followed the lowest if it came within about 0.6 eV of the hops. Every energy here is DFT's, but which sites a saddle joins, and the stability of each point in other directions, rest on that corrected potential. An exchange that DFT didn't follow can still end far below the adatom's lowest site.", "left_out": "The energies have no zero-point or thermal part, and no spin–orbit coupling. The cell is neutral, and the surface has no defects but those named."}, "known_errors": ["No measurement on a strained, capped, alloyed or partly covered metal was compared. Against 87 measured barriers on flat faces, mostly of metals, r²SCAN+rVV10's median error is 26% (0.08 eV), more often too high than too low, which misses our mark of 20%. Between cases that share an adatom or a substrate and differ by over 0.1 eV, it has the right order in 169 of 186 pairs, with a mean error of 47% of the mean difference. The measurements have errors too, and those of different laboratories sometimes differ severalfold. On the 67 that all three have, the median errors are 25% in r²SCAN+rVV10, 26% in PBEsol and 19% in RPBE.", "Against 26 measured adsorption energies of metal atoms, nearly all on metals, r²SCAN+rVV10's median error is 26% (0.53 eV; always guessing the measured median gives 15%), and it binds too strongly in 21. That misses our mark of 10%.", "A harder search from other starts, begun on another potential, was made for 24 random cases of this sort. It changed none of 31 barriers by over 0.03 eV, and 2 more had a value in only one of the searches. Rearranged structures are only met by chance, and it met one over 0.1 eV below the usual search's lowest in 1 of those cases. In one its lowest site was 1.6 eV (20%) higher.", "In 15 random cases on flat metals, two more layers with a finer k-mesh and more vacuum changed barriers by a mean of 0.01 eV (2% of their mean size) and at most 0.03 eV, and adsorption energies by a mean of 0.04 eV (1% or less of their mean size) and at most 0.14 eV. In 1 case the larger cell gave no barrier. In one more the two cells' lowest sites were unlike structures, 2.8 eV apart.", "In 11 random cases on flat metals, a wider cell changed barriers by a mean of 0.01 eV (3% of their mean size) and at most 0.07 eV, and adsorption energies by a mean of 0.04 eV (1% of their mean size) and at most 0.11 eV. In one more the two cells' lowest sites were unlike structures, 1.1 eV apart."], "meanings": "An adsorption energy is from the clean slab and the free atom, and is negative where the atom binds. A barrier for hopping is the highest saddle on the lowest route that was found from the adatom's lowest site to a copy of it, less that site's energy. A structure counts as rearranged, and not as a site, if an atom of the slab has left its place, or if the adatom lies over 2 Å below where it would touch the slab from above (by covalent radii).", "doubts": ["Some of these results are doubtful; see the notes after them."], "energies_eV": {"barrier for hopping, in the easiest direction": {"PBEsol": 1.445, "r²SCAN+rVV10": 1.223, "RPBE": 1.291}, "adsorption energy": {"PBEsol": -6.195, "r²SCAN+rVV10": -5.018, "RPBE": -4.724}}, "agreement_between_methods": ["The barrier for hopping spans 0.222 eV among these 3 methods, or 17% of their mean size.", "The adsorption energy spans 1.471 eV among these 3 methods, or 28% of their mean size.", "They agree on the sign of each energy that more than one of them gives."], "rates_per_second": {"about": "At 25, 100, 250 and 400 °C, for crossing one copy of that saddle from the site that its barrier counts from, by transition-state theory with no tunnelling or recrossing. Every method takes PBEsol's prefactors, which treat the adatom alone, on a held slab, as a quantum harmonic oscillator. The prefactors haven't been checked against measurements, and an error of 0.1 eV in a barrier changes a rate 49-fold at 25 °C and 5.6-fold at 400 °C.", "hopping, in the easiest direction": {"prefactor": "3.4e12, 3.4e12, 3.4e12, 3.4e12 (from vibrations of 3.7, 3.7 and 6.2 THz at the site, and 3.8 and 6.8 THz across the saddle)", "PBEsol": "1.3e-12, 1.0e-7, 4.1e-2, 5.1e1", "r²SCAN+rVV10": "7.2e-9, 1.0e-4, 5.6e0, 2.4e3", "RPBE": "5.1e-10, 1.2e-5, 1.2e0, 7.3e2", "fastest_over_slowest": "5.7e3, 1.0e3, 1.4e2, 46"}}, "routes_in_PBEsol": {"barrier for hopping, in the easiest direction": "Routes of this height span the whole plane. On the corrected potential one of them has 2 moves, of 3.1 and 3.1 Å, and advances by (-2.7, 4.7) Å."}, "sites_and_saddles_in_PBEsol": {"lowest site": {"place": "an hcp hollow (above an atom of the second layer)", "nearest_neighbours_A": "3 Ru at 2.35", "height_over_the_clean_slab's_outermost_atom_A": 0.97, "most_displaced_atom_of_the_slab": "Ru, by 0.21 Å", "adatom's_Bader_charge_e": -0.15, "adatom's_Hirshfeld_moment_muB": 0.0, "change_in_the_work_function_eV": -0.32, "atoms_around_the_adatom_A": "Ru 0.00 0.00 0.00; Ru -1.51 -0.87 -1.57; Ru 1.51 -0.87 -1.57; Ru 0.00 1.75 -1.57; In 0.00 -3.14 -0.87; In 2.72 1.57 -0.87; In -2.72 1.57 -0.87; Ru 0.00 0.00 -3.66"}, "saddle of the hop": {"energy_over_the_lowest_site_eV": 1.445, "place": "0.7 Å from the site atop an atom", "nearest_neighbours_A": "1 Ru at 2.19", "height_over_the_clean_slab's_outermost_atom_A": 1.29, "most_displaced_atom_of_the_slab": "In, by 0.30 Å", "adatom's_Bader_charge_e": -0.13, "adatom's_Hirshfeld_moment_muB": 0.0, "change_in_the_work_function_eV": -0.29, "adatom's_rough_share_of_the_motion_along_the_path": 0.9, "atoms_around_the_adatom_A": "Ru 0.00 0.00 0.00; Ru 0.35 -0.63 -2.07; In -1.18 1.99 -1.20; Ru 1.55 1.69 -1.87; Ru -2.29 -0.53 -1.91; In 1.63 -2.84 -1.12; Ru 3.07 -0.57 -1.95; Ru -1.05 -2.98 -1.91; Ru -1.03 0.23 -4.03"}, "other site 1": {"energy_over_the_lowest_site_eV": 0.328, "place": "an fcc hollow (above no atom of the second layer)", "nearest_neighbours_A": "3 Ru at 2.33", "height_over_the_clean_slab's_outermost_atom_A": 0.96, "most_displaced_atom_of_the_slab": "Ru, by 0.29 Å", "adatom's_Bader_charge_e": -0.15, "adatom's_Hirshfeld_moment_muB": 0.0, "change_in_the_work_function_eV": -0.24, "atoms_around_the_adatom_A": "Ru 0.00 0.00 0.00; Ru 1.57 0.91 -1.47; Ru 0.00 -1.81 -1.47; Ru -1.57 0.91 -1.47; In 2.72 -1.57 -0.85; In 0.00 3.14 -0.85; In -2.72 -1.57 -0.85; Ru 1.35 -0.78 -3.66; Ru 0.00 1.56 -3.66; Ru -1.35 -0.78 -3.66"}}, "clean_surface": {"work_function_eV": {"PBEsol": 4.7, "r²SCAN+rVV10": 4.74, "RPBE": 4.4}, "largest_Hirshfeld_moment_of_an_atom_muB": {"PBEsol": 0.0, "r²SCAN+rVV10": 0.62, "RPBE": 0.0}}, "free_atom": {"moment_muB": {"PBEsol": 4.0, "r²SCAN+rVV10": 4.0, "RPBE": 4.0}}, "notes_on_the_results": {"doubts": ["The clean slab is magnetic in r²SCAN+rVV10 (up to 0.62 μB on an atom), but not in PBEsol and RPBE. That magnetism may be an error of the functional, which its values then carry."]}, "run_times": ["r²SCAN+rVV10 relaxation of a bulk metal in the DFT code (2 atoms): 12 s on 8 vCPUs (AMD EPYC).", "r²SCAN+rVV10 relaxation of a clean slab (64 atoms): 971 s on 16 vCPUs (AMD EPYC).", "PBEsol relaxation of a bulk metal in the DFT code (2 atoms): 8 s on 8 vCPUs (AMD EPYC).", "PBEsol relaxation of a clean slab, 2 runs (64 atoms): 38 to 238 s each on 16 vCPUs (AMD EPYC).", "search for sites and paths on the learned potential PET-MAD-S v1.6.0 (65 atoms): 213 s on 8 vCPUs (Intel Xeon).", "PBEsol single points that steer the search in the DFT code, 7 runs (65 atoms): 59 to 132 s each on 16 vCPUs (AMD EPYC).", "search for sites and paths on the learned potential PET-OMAD-S v1.0.0, corrected to the DFT points so far, 3 runs (65 atoms): 71 to 249 s each on 8 vCPUs (AMD EPYC).", "PBEsol points that settle a minimum, and its search for lower states, in the DFT code, 2 runs (65 atoms): 210 to 251 s each on 16 vCPUs (AMD EPYC).", "PBEsol points that settle a saddle, and its search for lower states, in the DFT code (65 atoms): 387 s on 16 vCPUs (AMD EPYC).", "PBEsol single point of a clean slab, with the search for lower states, in the DFT code (64 atoms): 181 s on 16 vCPUs (AMD EPYC).", "PBEsol states of a free atom in the DFT code (1 atoms): 14 s on 8 vCPUs (AMD EPYC).", "PBEsol single points for the adatom's vibrations in the DFT code, 2 runs (65 atoms): 106 to 109 s each on 16 vCPUs (AMD EPYC).", "r²SCAN+rVV10 single point of a clean slab, with the search for lower states, in the DFT code (64 atoms): 261 s on 16 vCPUs (AMD EPYC).", "r²SCAN+rVV10 states of a free atom in the DFT code (1 atoms): 40 s on 8 vCPUs (AMD EPYC).", "r²SCAN+rVV10 points that settle a minimum, and its search for lower states, in the DFT code (65 atoms): 819 s on 16 vCPUs (AMD EPYC).", "r²SCAN+rVV10 points that settle a saddle, and its search for lower states, in the DFT code (65 atoms): 633 s on 16 vCPUs (AMD EPYC).", "RPBE relaxation of a bulk metal in the DFT code (2 atoms): 8 s on 8 vCPUs (AMD EPYC).", "RPBE relaxation of a clean slab, 2 runs (64 atoms): 54 to 246 s each on 16 vCPUs (AMD EPYC).", "RPBE single point of a clean slab, with the search for lower states, in the DFT code (64 atoms): 253 s on 16 vCPUs (AMD EPYC).", "RPBE states of a free atom in the DFT code (1 atoms): 16 s on 8 vCPUs (AMD EPYC).", "RPBE points that settle a minimum, and its search for lower states, in the DFT code (65 atoms): 507 s on 16 vCPUs (AMD EPYC).", "RPBE points that settle a saddle, and its search for lower states, in the DFT code (65 atoms): 976 s on 16 vCPUs (AMD EPYC)."]}